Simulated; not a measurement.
{"formula": "Mg30NiTiO32", "space_group": "P4/mmm", "property": "effective masses", "method": {"name": "r²SCAN+U without spin–orbit coupling or phonons, as the bare bands' conductivity masses, averaged over each edge's carriers at 300 K", "program": "The DFT code and BoltzTraP2 26.3.1"}, "notes": ["A carrier's mass is the harmonic mean over directions.", "The distance to the next band is the least at one k-point, among the states within 0.1 eV of the edge.", "A density-of-states mass is that of one band with both spins which would hold as many carriers.", "The moments are held in their order, which a real crystal may have lost at 300 K. Another order, even of nearly the same energy, can halve or double a heavy mass.", "Values are capped at 50 mₑ. A heavier mass is only rough, and the interpolation's noise can make it far too light.", "The calculated cell is nearly 32 copies of a smaller one. That folds the bands, so the next band can be the same one, brought from another wavevector.", "These masses can depend strongly on the U, and with the same U two codes differed by a quarter in one of our tests. Real carriers in such a crystal may hop as small polarons, which are left out.", "The remaining notes are on the crystal's structure and ground state.", "In our tests on oxides, the gap in r²SCAN with a U missed measured ones by 0.5 eV on average, and was about as often too wide as too narrow.", "r²SCAN+U can choose the wrong magnetic order, or give one to a crystal that really has none."], "caution": "Some of these results are doubtful; see the notes after them.", "values": {"electron_mass_mₑ": 15, "electron_masses_by_direction_mₑ": {"in the ab plane": "over 50", "along c": 5.2}, "electron_density_of_states_mass_mₑ": 11, "effective_density_of_conduction_states_at_300_K_per_cm3": 8.9e+20, "distance_to_the_next_conduction_band_of_its_spin_eV": 0.0, "distance_to_the_conduction_bottom_of_the_other_spin_eV": 0.44, "hole_mass_mₑ": 2.4, "hole_masses_by_direction_mₑ": {"in the ab plane": "over 50", "along c": 0.79}, "hole_density_of_states_mass_mₑ": 4.4, "effective_density_of_valence_states_at_300_K_per_cm3": 2.3e+20, "distance_to_the_next_valence_band_of_its_spin_eV": 1.21, "distance_to_the_valence_top_of_the_other_spin_eV": 1.02}, "structure": {"cell": {"a": 8.411, "c": 8.478}, "sites": [["Mg", "1a", 0, 0, 0], ["Mg", "1b", 0, 0, 0.5], ["Mg", "2e", 0, 0.5, 0.5], ["Mg", "2f", 0, 0.5, 0], ["Mg", "4j", 0.2518, 0.2518, 0], ["Mg", "4k", 0.2487, 0.2487, 0.5], ["Mg", "8s", 0.2501, 0, 0.2491], ["Mg", "8t", 0.2493, 0.5, 0.2453], ["Ni", "1c", 0.5, 0.5, 0], ["Ti", "1d", 0.5, 0.5, 0.5], ["O", "2g", 0, 0, 0.2505], ["O", "2h", 0.5, 0.5, 0.2725], ["O", "4i", 0, 0.5, 0.2512], ["O", "4l", 0.2492, 0, 0], ["O", "4m", 0.2497, 0, 0.5], ["O", "4n", 0.2426, 0.5, 0], ["O", "4o", 0.2477, 0.5, 0.5], ["O", "8r", 0.2508, 0.2508, 0.2501]], "relaxed_in": "r²SCAN+U (U = 2.4 eV on Ni and 1.4 eV on Ti)", "starting_structure": "a calculated one from the Materials Project"}, "ground_state": {"method": "r²SCAN+U", "program": "dft", "energy_above_hull_meV_per_atom": 49, "magnetic_order": "ferrimagnetic"}, "notes_on_the_results": {"notes": ["Electrons: 180 mₑ in the ab plane and 5.21 along c, with a harmonic mean of 14.8. Their density-of-states mass, that of one band with both spins which would hold as many carriers as all their valleys do, is 10.8 mₑ. At the edge's own wavevector, the next band of its spin lies 0.02 eV higher. Among the states within 0.1 eV of the edge, that vertical distance falls to zero. The other spin's edge lies about 0.44 eV higher.", "Holes: 470 mₑ in the ab plane and 0.79 along c, with a harmonic mean of 2.37. Their density-of-states mass, that of one band with both spins which would hold as many carriers as all their valleys do, is 4.38 mₑ. At the edge's own wavevector, the next band of its spin lies 1.33 eV lower. Among the states within 0.1 eV of the edge, that vertical distance falls to about 1.21 eV. The other spin's edge lies about 1.02 eV lower.", "The gap of these bands, 0.99 eV, is well under HSE06's, 2.21, but HSE06 can overstate the gaps of such compounds, so either may be the nearer.", "The remaining notes are on the crystal's structure and ground state.", "The lowest calculated mixture of competing phases rests on the fitted energy of Ni, with which that metal's compounds are usually off by 0.1 eV for each of its atoms, and seldom by over 0.3. Alloys and other metal-rich compounds of Ni are left out in r²SCAN+U, and one of them might lower the mixture."], "on_the_method": {"known_error": "We have no test on magnets or on bands as narrow as its electrons', whose masses depend strongly on the functional and the U, and whose real carriers often hop as small polarons."}}, "run_times": {"this_property": ["r²SCAN+U single point with band energies, 6 runs (64 atoms, 96 k-points, spin-polarised): from 85 s (bands at 1 k-point) to 11 min (bands at 320 k-points) on 16 vCPUs (Intel Xeon), summing to 33 min.", "BoltzTraP2, band interpolation and Boltzmann transport (64 atoms, 5 bands, 333 irreducible k-points): 2 s on 4 vCPUs (AMD EPYC).", "Together these used 8.8 vCPU-hours."]}}